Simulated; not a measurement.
{"formula": "Zr2FeCo3", "space_group": "R-3m", "property": "plasma frequency and Fermi velocity", "method": {"name": "r²SCAN", "program": "The DFT code and BoltzTraP2 26.3.1", "known_error": "In our tests on 28 metals, its plasma frequencies missed the measured ones by 13% in the median and were mostly too high, most of all in the magnets Fe and FeSn, at 1.7 and 2.6 times the measured."}, "notes": ["BoltzTraP2 interpolated the bands from 264 irreducible k-points. The sums over the Fermi surface are at 300 K, without spin–orbit coupling. The plasma frequency is Drude's, unscreened. All electrons are taken to have one mean free path λ, which isn't calculated. Correlations that make electrons heavier are left out.", "These are the figures of the magnetic order that is given, and can change much with that order.", "The remaining notes are on the crystal's structure and ground state.", "r²SCAN puts the magnetic metals Cr, Fe and Co too low in energy beside many of their compounds, so one that has been made can seem unstable, most of all where that element is among its competing phases.", "r²SCAN can give a metal moments that are too large, or that the real one lacks, and can choose the wrong order."], "structure": {"cell": {"a": 5.003, "c": 11.851}, "sites": [["Zr", "6c", 0, 0, 0.3735], ["Fe", "3a", 0, 0, 0], ["Co", "9d", 0.5, 0, 0.5]], "relaxed_in": "r²SCAN", "starting_structure": "a calculated one from the Materials Project"}, "values": {"plasma_frequency_eV": 3.11, "rms_fermi_velocity_1e5_m_per_s": 2.77, "resistivity_times_mean_free_path_1e-16_ohm_m2": 15.6, "lowest_plasma_frequency_eV": 3.01, "highest_plasma_frequency_eV": 3.31, "resistivity_times_mean_free_path_along_best_axis_1e-16_ohm_m2": 13.7, "resistivity_times_mean_free_path_along_worst_axis_1e-16_ohm_m2": 16.7, "spin_polarisation_of_current_percent": 46}, "ground_state": {"method": "r²SCAN", "program": "dft", "energy_above_hull_meV_per_atom": 68, "magnetic_order": "ferromagnetic"}, "notes_on_the_results": {"notes": ["The plasma frequency is 3.01 eV in the ab plane and 3.31 along c, with a root mean square of 3.11.", "The resistivity times λ is 16.7 × 10⁻¹⁶ Ω m² in the ab plane and 13.7 along c, with a harmonic mean of 15.6.", "The mean plasma frequency is 2.66 eV for the majority spin and 1.62 eV for the minority spin, which add in squares. In these sums the two spins have 0.40 and 0.29 states per eV and atom, with root-mean-square velocities of 3.10 and 2.23 × 10⁵ m/s. With one relaxation time, the current's spin polarisation is 46%, in favour of the majority spin."]}, "run_times": {"this_property": ["r²SCAN single point with band energies, 3 runs (6 atoms, 10×10×10 k-mesh, spin-polarised): from 30 s (bands at 111 k-points) to 45 s (bands at 320 k-points) on 4 vCPUs, summing to 1.8 min.", "BoltzTraP2, band interpolation and Boltzmann transport, 2 runs (6 atoms, 11 bands): 6 s (111 irreducible k-points) and 6 s (264 irreducible k-points) on 4 vCPUs (Intel Xeon).", "Together these used 8.1 vCPU-minutes."]}}